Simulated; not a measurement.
{"formula": "BaFe2Se4", "space_group": "I4/m", "property": "lattice thermal conductivity", "of": {"temperature_K": 300}, "method": {"name": "harmonic phonons by finite displacements in r²SCAN", "program": "Our DFT code for the forces and phonopy 4.13 for the interpolation, with our own scripts for the force constants and sums", "known_error": "In our tests of r²SCAN, 11 of 136 crystals with a measured structure had an imaginary mode, and in 7 crystals whose lowest mode was at 20i to 73i cm⁻¹, VASP's lay within 9 cm⁻¹ of it."}, "notes": ["The remaining notes are on the crystal's structure and ground state.", "A real form can lie above another if it is made at high pressure or temperature. DFT can also misrank two forms, as r²SCAN puts rutile above anatase, and hcp Co above bcc.", "r²SCAN can choose the wrong magnetic order, or give one to a crystal that really has none."], "caution": "Some of these results are doubtful; see the notes after them.", "values": {"conductivity_W_per_m_K": null}, "structure": {"cell": {"a": 8.091, "c": 5.58}, "sites": [["Ba", "2a", 0, 0, 0], ["Fe", "4d", 0, 0.5, 0.25], ["Se", "8h", 0.1987, 0.3761, 0]], "relaxed_in": "r²SCAN", "starting_structure": "a calculated one from the Materials Project"}, "ground_state": {"method": "r²SCAN", "program": "our DFT code", "energy_above_hull_meV_per_atom": 14, "magnetic_order": "antiferromagnetic"}, "notes_on_the_results": {"notes": ["No conductivity was calculated, since the Boltzmann equation needs every phonon to be real.", "There are imaginary modes at 3 of the 4 wavevectors that were calculated. The lowest calculated mode is 26i cm⁻¹ at Γ. It has 76% of its kinetic energy on Ba and 18% on Se, and moves the atoms mostly along c. Ba moves furthest. So the crystal would distort at 0 K, unless zero-point motion prevents it. Heat can make such a structure stable, which harmonic phonons can't show.", "The remaining notes are on the crystal's structure and ground state.", "The crystal lies 14 meV per atom above another structure of this formula, one from our own calculations in space group Cccm.", "Without a U, the gap in r²SCAN of a compound with moments on an open d shell can be several times too narrow."]}, "run_times": {"this_property": ["Our DFT code, r²SCAN single point, 9 runs (7 atoms, 128 k-points, spin-polarised): 40 to 65 s each on 4 vCPUs (AMD EPYC), summing to 6.9 min.", "Our DFT code, r²SCAN single point, 23 runs (14 atoms, 64 k-points, spin-polarised): 24 to 49 s each on 16 vCPUs (AMD EPYC), summing to 12 min.", "Our DFT code, PBEsol+U single point, 2 runs (7 atoms, spin-polarised): 9 s (45 k-points) and 20 s (256 k-points) on 4 vCPUs (AMD EPYC).", "Our DFT code, PBEsol+U relaxation (7 atoms, 45 k-points, spin-polarised, 6 steps): 14 s on 4 vCPUs (AMD EPYC).", "Our DFT code, PBEsol+U single point with band energies, 2 runs (7 atoms, 256 k-points, spin-polarised): 33 s (bands at 29 k-points) and 53 s (bands at 107 k-points) on 4 vCPUs (AMD EPYC).", "Our DFT code, PBEsol+U DFPT permittivity and Born charges with their ground state (7 atoms, 160 k-points, 640-point k-mesh for the field's response in a reduced basis, 1,024-point k-mesh for the sum of the electric susceptibility, spin-polarised): 4.3 min on 16 vCPUs (AMD EPYC).", "phonopy, phonon spectrum and thermal properties from given force constants (7 atoms): 2 s on 4 vCPUs (AMD EPYC).", "phonopy, phonon density of states from given force constants (7 atoms): 2 s on 4 vCPUs (AMD EPYC).", "Together these used 4.9 vCPU-hours."]}}